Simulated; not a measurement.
{"material": "P4₂/nmc ZrO₂(001) on Pnma SrRuO₃(101)", "what": "A dielectric film's permittivity, and the inverse capacitance of its ideal interface, calculated in r²SCAN+rVV10", "check_against_measurements": "The interface capacitance from this method failed its check against measurements, so it is only an ideal, abrupt interface's and shouldn't be taken for a real device's. On six measured capacitors it did worse than guessing, being about 60 m²/F too low for two of amorphous Al₂O₃, for which sapphire stood in, and from 7 too low to 9 too high for the others. The permittivities were far better than guessing, but also missed the bars that were set beforehand: the static one through a few crystals with soft modes, and the electronic one narrowly.", "cell": {"method": "Both lattices are from r²SCAN+rVV10 in VASP, and the electrode is strained to fit the film. This is the pair's smallest fit, whose faces needn't be those that would grow. The learned potential PET-MAD, with D3's dispersion, relaxed 32 placings and chose the endings and how the two lie. The potential has no spin, so it held the electrode rigid, with stand-ins for any Fe or Co. r²SCAN+rVV10 in our DFT code then relaxed the stack to 0.01 eV/Å, within any symmetry that it nearly had, and with the electrode's last 3 Å held where that potential left it. In DFT the electrode started as a ferromagnet. It wasn't searched for unstable modes, and nothing tests whether the two would react.", "film": {"bulk_lattice_lengths_A": [3.596, 3.596, 5.201], "atoms": 135, "thickness_between_outer_atoms_A": 22.8, "plane_at_the_interface_before_relaxing": "5 O"}, "electrode": {"bulk_lattice_lengths_A": [5.531, 7.848, 5.568], "atoms": 60, "thickness_between_outer_atoms_A": 10.4, "plane_at_the_interface_before_relaxing": "8 O and 4 Ru", "strain_in_the_plane": "+2.5% and +2.4%"}, "shortest_distance_across": "1.90 Å, from the electrode's Ru to the film's O"}, "definitions": "The permittivity is along the film's normal. For a film of thickness t, 1/C per area is t/(ε ε₀) plus this one interface's inverse capacitance, and a capacitor's other interface adds its own. t counts from where the film would begin if all its atoms had the density of its middle, and each Å by which that plane is moved into the film adds 11.29/ε m²/F. A negative value only means that the film acts thinner than t. The added oxide thickness is the same quantity in Å of SiO₂. The electrode's imperfect screening is included. A small part of that, the Fermi level's rise within its bands, was worked out from its levels outside the program. Here t counts from 0.65 Å above the electrode's highest atom. Our DFT code's own output counts t from the input's dielectric_boundary, midway between the two sides, and lacks that small part, so it prints another value.", "with_relaxed_ions": {"method": "r²SCAN+rVV10, on 3×3 k-points with 0.15 eV of Gaussian smearing. A charged sheet over the film draws in 3×10¹² electrons per cm², and the values come from a straight line through the potential's change in the film. The ions relax in its field, at 0 K, with the film free along its normal and in shear but clamped in its plane. Constant forces cancel those that the first relaxation left.", "program": "Our DFT code (PAW, 500 eV)", "known_error": "The permittivity was a median of 4% from measurements at room temperature, on 39 crystals, but four of the five measured above 30 came out 18 to 110% too high. The inverse capacitance failed its check, and in trials on about 40 stacks a thicker film, a tighter relaxation or an electrode's finer k-mesh moved it by up to 0.8 m²/F, but for one that then fell into another structure.", "warnings": ["Some of these results are doubtful; see the notes after them."], "moment_of_the_cell_bohr_magnetons": 24.2, "errors_from_the_lines_bend_and_any_leak_alone": {"permittivity": 0.4, "inverse_capacitance_m2_per_F": 0.2}, "static_permittivity": 17.6, "inverse_interface_capacitance_m2_per_F": 0.4, "added_oxide_thickness_A": 0.1, "notes_on_the_results": {"warnings": ["The gate stack's results may be inaccurate because the permittivity varies by 2.5% near the middle of the film. Use a thicker film of one material."]}}, "with_frozen_ions": {"method": "r²SCAN+rVV10, on 3×3 k-points with 0.15 eV of Gaussian smearing. A charged sheet over the film draws in 3×10¹² electrons per cm², and the values come from a straight line through the potential's change in the film. The ions are frozen.", "program": "Our DFT code (PAW, 500 eV)", "known_error": "The permittivity was 5% too high on average, against 36 measured crystals. This inverse capacitance wasn't compared with measurements. A k-mesh twice as fine moved it by up to 0.3 m²/F on ten electrodes. VASP repeated it within 0.5 on five of the six stacks that had a value in both codes.", "moment_of_the_cell_bohr_magnetons": 24.2, "errors_from_the_lines_bend_and_any_leak_alone": {"permittivity": 0.02, "inverse_capacitance_m2_per_F": 0.1}, "electronic_permittivity": 4.7, "inverse_interface_capacitance_m2_per_F": 1.4, "added_oxide_thickness_A": 0.5}, "bulk_crystal": {"method": "The dielectric response of the film's bulk crystal in r²SCAN+rVV10, along the film's normal, at 0 K and in a fixed cell", "program": "our DFT code", "known_error": "Against measurements, the electronic value was 5% too high on average (41 crystals). The static one was a median of 5% off (43), but up to 60% too high where a mode is soft, and over three times too high in rutile.", "warnings": ["Some of these results are doubtful; see the notes after them."], "pressure_at_this_lattice_GPa": -0.3, "static_permittivity": 18.1, "electronic_permittivity": 4.73, "notes_on_the_results": {"warnings": ["The static dielectric tensor may be off by 0.1% because a polar mode is soft. Rerun with .accuracy('high') and without any SCF tolerance, then compare the two tensors."]}}, "structure": {"about": "As relaxed above. The first 135 atoms are the film's.", "cell_in_the_plane_A": [[3.596, 7.192], [-7.192, 3.596]], "symbols": "O Zr O O Zr O O Zr O O Zr O O Zr O O Zr O O Zr O O Zr O O Zr O O Zr O O Zr O O Zr O O Zr O O Zr O O Zr O O Zr O O Zr O O Zr O O Zr O O Zr O O Zr O O Zr O O Zr O O Zr O O Zr O O Zr O O Zr O O Zr O O Zr O O Zr O O Zr O O Zr O O Zr O O Zr O O Zr O O Zr O O Zr O O Zr O O Zr O O Zr O O Zr O O Zr O O Zr O O Zr O O Zr O Sr Sr O O O O Sr Sr O O O O Ru Ru Ru Ru O O O O Sr Sr O O O O Sr Sr O O O O Ru Ru Ru Ru O O O O Sr Sr O O O O Sr Sr O O O O Ru Ru Ru Ru O O O O", "positions_A": "-1.89 3.61 40.20; -1.89 5.40 39.26; -3.69 5.40 38.32; -1.89 3.61 37.59; -3.69 3.61 36.61; -3.69 5.40 35.61; -1.89 3.61 35.00; -1.89 5.40 33.99; -3.69 5.40 32.97; -1.89 3.60 32.41; -3.69 3.60 31.38; -3.69 5.40 30.35; -1.89 3.61 29.81; -1.89 5.40 28.78; -3.69 5.40 27.73; -1.89 3.60 27.20; -3.68 3.61 26.16; -3.69 5.40 25.11; -1.89 3.61 24.59; -1.90 5.39 23.54; -3.68 5.41 22.48; -1.91 3.60 21.94; -3.67 3.70 20.84; -3.58 5.52 19.80; -1.89 3.65 19.27; -1.72 5.47 18.36; -4.59 7.16 17.49; -1.89 7.20 40.20; -1.89 9.00 39.26; -3.69 9.00 38.32; -1.89 7.20 37.59; -3.69 7.20 36.61; -3.69 9.00 35.62; -1.89 7.20 35.00; -1.89 9.00 33.99; -3.69 9.00 32.98; -1.89 7.20 32.41; -3.69 7.20 31.39; -3.69 9.00 30.36; -1.89 7.20 29.80; -1.89 9.00 28.77; -3.69 9.00 27.76; -1.89 7.20 27.20; -3.70 7.19 26.18; -3.70 8.99 25.16; -1.89 7.19 24.57; -1.87 8.99 23.55; -3.69 9.04 22.57; -1.87 7.20 21.95; -3.71 7.21 20.99; -3.60 8.99 20.00; -1.83 7.29 19.20; -1.60 9.02 18.19; -3.52 9.62 17.55; -5.49 3.61 40.20; -5.49 5.40 39.26; -0.09 1.81 38.32; -5.49 3.61 37.58; 3.50 7.20 36.61; -0.09 1.81 35.62; -5.49 3.60 35.00; -5.49 5.40 33.99; -0.09 1.81 32.98; -5.49 3.61 32.40; -0.09 0.01 31.39; -0.09 1.81 30.36; -5.49 3.60 29.80; -5.48 5.41 28.78; -0.09 1.81 27.76; -5.48 3.61 27.18; -0.10 0.01 26.18; -0.08 1.81 25.16; -5.49 3.60 24.55; -5.48 5.42 23.57; -0.10 1.81 22.57; -5.46 3.64 21.84; 3.42 7.18 21.03; 0.00 1.79 19.99; -5.10 3.65 19.04; -5.57 5.52 18.34; -0.07 2.04 17.44; 1.71 3.61 40.20; 1.71 5.40 39.26; -0.09 5.40 38.32; 1.71 3.61 37.59; -0.09 3.61 36.62; -0.09 5.40 35.62; 1.71 3.60 35.01; 1.71 5.40 34.00; -0.09 5.40 32.98; -5.49 7.20 32.42; -0.09 3.60 31.39; -0.09 5.40 30.36; -5.49 7.20 29.82; 1.71 5.40 28.79; -0.09 5.40 27.76; -5.48 7.20 27.24; -0.08 3.60 26.19; -0.08 5.40 25.16; -5.49 7.19 24.67; 1.71 5.39 23.64; -0.08 5.34 22.58; -5.46 7.20 22.13; -0.04 3.65 21.04; -0.16 5.46 20.01; 1.65 3.68 19.66; 1.92 5.34 18.49; 0.11 5.14 17.49; 1.70 7.20 40.20; -1.89 1.81 39.26; -3.69 1.81 38.32; 1.71 7.20 37.59; -0.09 7.20 36.61; -0.09 9.00 35.61; 1.71 7.20 35.00; -1.89 1.81 33.99; -3.69 1.81 32.97; 1.71 7.20 32.41; -0.09 7.20 31.39; -3.69 1.81 30.35; 1.71 7.20 29.82; -1.89 1.80 28.78; -3.69 1.80 27.74; 1.71 7.20 27.23; -0.08 7.20 26.18; -3.69 1.81 25.14; 1.71 7.21 24.64; -1.91 1.81 23.58; -0.09 8.99 22.53; 1.67 7.19 22.07; -0.07 7.27 20.94; -3.63 1.84 19.92; 1.84 7.18 19.48; -1.72 1.83 18.41; 0.25 8.04 17.61; -0.07 2.16 6.00; 1.74 5.78 6.03; -2.49 1.30 6.10; -6.50 3.30 6.10; -1.32 4.68 6.10; -4.50 6.27 6.10; -1.95 7.39 6.17; -3.74 3.82 6.20; -1.09 9.11 7.78; 0.10 6.49 7.78; -3.90 8.50 7.78; 0.69 3.69 7.81; -2.80 10.19 8.01; -4.60 6.60 8.01; -1.00 4.80 8.01; 0.80 8.39 8.01; -2.69 5.91 8.20; -2.11 3.10 8.23; -5.29 4.70 8.23; -0.91 0.49 8.23; 1.74 5.80 9.90; -0.05 2.21 9.88; -0.67 4.90 9.94; -4.72 6.94 9.93; 0.52 8.24 9.94; -2.77 9.89 9.94; -3.72 3.85 10.03; -1.91 7.48 10.03; -2.80 5.67 11.56; -1.79 2.95 11.57; -5.59 4.86 11.56; 2.55 7.43 11.79; -4.58 6.57 11.87; -2.76 10.22 11.88; 0.78 8.44 11.88; -1.02 4.77 11.90; -4.56 2.20 11.97; -0.19 6.64 12.09; -3.61 8.36 12.08; 0.81 3.92 12.13; -0.16 2.07 13.74; 1.71 5.77 13.62; -2.68 1.56 13.79; -6.18 3.39 13.81; -1.47 4.60 13.83; -4.32 6.13 13.79; -1.94 7.41 13.79; -3.75 3.79 14.38; -1.31 9.14 16.05; -0.06 6.54 15.17; -3.78 8.43 15.10; 0.89 3.81 15.17; -3.08 10.12 15.68; -4.57 6.69 15.64; -0.73 4.82 15.69; 0.67 8.30 15.72; -2.45 5.78 16.40; -2.22 2.85 16.30; -5.16 4.87 16.25; -1.11 0.32 15.46"}, "notes_on_the_results": {"warnings": ["At the interface, 1 O of the film's atoms lost at least half of their bonds within it."]}, "run_times": ["structure search with the learned potential PET-MAD and D3 (195 atoms): 441 s on 16 vCPUs (AMD EPYC).", "r²SCAN+rVV10 relaxation of the stack in our DFT code (195 atoms): 1,052 s on 60 vCPUs (AMD EPYC).", "r²SCAN+rVV10 gating of the stack with frozen ions in our DFT code (195 atoms): 1,277 s on 32 vCPUs (AMD EPYC).", "r²SCAN+rVV10 gating of the stack with relaxed ions in our DFT code (195 atoms): 4,527 s on 60 vCPUs (Intel Xeon).", "r²SCAN+rVV10 dielectric response of the bulk crystal in our DFT code (6 atoms): 16 s on 16 vCPUs (AMD EPYC)."]}